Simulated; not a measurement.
{"formula": "K2Co(H2P2O7)2·2H2O", "space_group": "P-1", "property": "lattice thermal conductivity", "of": {"temperature_K": 300}, "method": {"name": "the phonons' Boltzmann equation with three-phonon, four-phonon and isotope scattering but none by spins, and wave-like tunnelling between branches, on forces from r²SCAN+U", "program": "The DFT code, and phono3py 4.13, with our own scripts for the force constants, the four-phonon rates and the isotopes' scattering", "known_error": "In our test of r²SCAN near 300 K on 7 crystals with such strongly damped phonons, it was typically a factor of 1.4 from the measured value, and mostly too low. None of those was a metal or a magnet, or held hydrogen. Our first tests had four-phonon rates from the quartic constants alone. With this record's method, on r²SCAN's or r²SCAN+rVV10's forces from the DFT code, 68 crystals' conductivities near 300 K lay a median of 12% above their measured values, and missed them by a factor of 1.3 on average. Most of those have no molecular ion."}, "notes": ["The conductivity is a mean over directions, for the perfect lattice as it is at 0 K, whether or not that survives to this temperature.", "The force constants were fitted to the forces in 142 randomly displaced supercells, with Born charges found by perturbation theory with PBEsol+U, on the crystal as relaxed in that, with a U of 3.32 eV on Co.", "The forces are those of the ferromagnetic state that was calculated, at 0 K. Heat that the spins carry is left out, and so is their scattering of phonons. That scattering would lower the lattice's part, above all where the spins are disordered. In our test at 300 K, MnF₂, MnO and MnTe, and NiO and Fe₂O₃ with a U, came out at 0.7 to 1.4 times their measured conductivities, but Cr₂O₃ at 3.4 times.", "The strongest bonds set the cubic forces' share, which says little of a loosely held atom.", "The carriers' medians are weighted by the heat that each mode carries, and that of the free path needn't be the product of the other two. These medians follow whichever modes still carry the heat, so more scattering can raise them.", "Branches are counted from the lowest at each wavevector.", "The phonons' mesh has 175 wavevectors, and a listed mode's share of the heat is that of all its equivalent wavevectors together. The modes nearest Γ also stand for the longer waves that the mesh misses, so their shares, and those of the lowest frequencies, depend on the mesh.", "Tunnelling between branches is in the conductivity, and is left out of the shares of the heat and of the medians.", "Hydrogen's zero-point motion is large, and its effect on the force constants is left out. In our test, r²SCAN gave LiH 1.5 times its measured conductivity, and NaH 3 times a pressed pellet's.", "An element's sites are numbered in the order in which the structure lists them.", "The heat capacity and the diffusivity too are the vibrations' alone.", "Wavevectors q are in the reciprocal axes of the conventional cell.", "The remaining notes are on the crystal's structure and ground state.", "In our tests on oxides, the gap in r²SCAN with a U missed measured ones by 0.5 eV on average, and was about as often too wide as too narrow.", "r²SCAN+U can choose the wrong magnetic order, or give one to a crystal that really has none."], "caution": "Some of these results are doubtful; see the notes after them.", "values": {"conductivity_W_per_m_K": 1.3, "conductivity_by_axis_W_per_m_K": {"a": 1.5, "b": 1.2, "c": 1.4}, "principal_conductivities_W_per_m_K": [1.1, 1.1, 1.7], "isotopically_pure_conductivity_W_per_m_K": 1.3, "conductivity_in_100_nm_grains_W_per_m_K": 1.2, "conductivity_by_axis_within_one_100_nm_grain_W_per_m_K": {"a": 1.4, "b": 1.1, "c": 1.3}, "frequency_below_which_heat_is_carried_in_100_nm_grains_cm-1": {"50%": 48, "90%": 230}, "percent_of_heat_by_the_lowest_three_branches_in_100_nm_grains": 68, "lattice_thermal_diffusivity_mm2_per_s": 0.65, "isochoric_heat_capacity_MJ_per_m3_K": 1.98, "heat_carriers": {"median_free_path_nm": 8.9, "median_speed_km_per_s": 2.1, "median_lifetime_ps": 3.6, "percent_of_heat_capacity_that_carries_half_the_heat": 1.0}, "frequency_below_which_heat_is_carried_cm-1": {"50%": 46, "90%": 200}, "percent_of_heat_by_frequency_cm-1": {"0 to 50": 57, "50 to 100": 25, "100 to 150": 5, "150 to 200": 3, "200 to 250": 2, "250 to 300": 1, "300 to 350": 1, "350 to 400": 1, "over 400": 5}, "percent_of_heat_by_branch": {"1": 21, "2": 32, "3": 18, "4": 2, "5": 2, "6": 1, "7 to 93": 23}, "modes_that_carry_the_most_heat": [{"branch": 3, "at": "q = (1/7, 0, 0)", "equivalent_wavevectors": 2, "frequency_cm-1": 34, "speed_km_per_s": 4.6, "lifetime_ps": 8.0, "percent_of_heat": 3.7}, {"branch": 2, "at": "q = (1/7, 0, 0)", "equivalent_wavevectors": 2, "frequency_cm-1": 18, "speed_km_per_s": 3.0, "lifetime_ps": 14, "percent_of_heat": 2.9}, {"branch": 2, "at": "q = (0, 1/5, 0)", "equivalent_wavevectors": 2, "frequency_cm-1": 20, "speed_km_per_s": 2.2, "lifetime_ps": 16, "percent_of_heat": 2.3}, {"branch": 2, "at": "q = (1/7, 1/5, 1/5)", "equivalent_wavevectors": 2, "frequency_cm-1": 39, "speed_km_per_s": 3.0, "lifetime_ps": 9.0, "percent_of_heat": 2.2}, {"branch": 2, "at": "q = (1/7, 0, 1/5)", "equivalent_wavevectors": 2, "frequency_cm-1": 33, "speed_km_per_s": 3.3, "lifetime_ps": 6.7, "percent_of_heat": 2.1}, {"branch": 1, "at": "q = (0, 0, 1/5)", "equivalent_wavevectors": 2, "frequency_cm-1": 16, "speed_km_per_s": 1.6, "lifetime_ps": 24, "percent_of_heat": 1.9}, {"branch": 3, "at": "q = (0, 0, 1/5)", "equivalent_wavevectors": 2, "frequency_cm-1": 43, "speed_km_per_s": 4.0, "lifetime_ps": 3.8, "percent_of_heat": 1.8}, {"branch": 3, "at": "q = (0, 1/5, 0)", "equivalent_wavevectors": 2, "frequency_cm-1": 39, "speed_km_per_s": 3.3, "lifetime_ps": 5.2, "percent_of_heat": 1.7}], "heat_capacity_weighted_anharmonic_linewidth_percent_of_frequency": 4.4, "cubic_forces_at_classical_thermal_displacements_percent_of_harmonic": 16, "four_phonon_percent_of_heat_carrying_phonons_scattering": 11, "tunnelling_percent_of_conductivity": 34}, "structure": {"cell": {"a": 6.84, "b": 7.387, "c": 7.556, "alpha": 80.02, "beta": 72.37, "gamma": 82.78}, "sites": [["K", "2i", 0.3881, 0.7586, 0.2001], ["Co", "1a", 0, 0, 0], ["H", "2i", 0.1272, 0.1761, 0.6424], ["H", "2i", 0.1124, 0.3143, 0.7838], ["H", "2i", 0.2501, 0.4513, 0.0308], ["H", "2i", 0.4477, 0.2267, 0.4277], ["P", "2i", 0.1786, 0.2226, 0.2558], ["P", "2i", 0.2499, 0.6863, 0.74], ["O", "2i", 0.0496, 0.2086, 0.7668], ["O", "2i", 0.063, 0.7345, 0.6469], ["O", "2i", 0.2075, 0.1024, 0.1071], ["O", "2i", 0.2424, 0.8215, 0.8694], ["O", "2i", 0.2411, 0.487, 0.8308], ["O", "2i", 0.2655, 0.1447, 0.4157], ["O", "2i", 0.2669, 0.4141, 0.1631], ["O", "2i", 0.4345, 0.7092, 0.5585]], "relaxed_in": "r²SCAN+U (U = 2.3 eV on Co)", "starting_structure": "a measured one from the Crystallography Open Database"}, "ground_state": {"method": "r²SCAN+U", "program": "dft", "energy_above_hull_meV_per_atom": 0, "magnetic_order": "ferromagnetic", "kind_of_order_is_decided_in_this_method": false}, "notes_on_the_results": {"notes": ["The isotopes' scattering is by Tamura's formula, with each atom's density of modes from our own sum over 10,752 wavevectors, in place of phono3py's widths.", "The four-phonon rates are our own sum of the golden rule. Beside the quartic constants, their amplitude has the cubic ones in second order, which cancel much of the quartic term where stiff bonds swing.", "Resonances, which the three-phonon rates already count, are subtracted from the four-phonon ones, and a rate that then falls below zero is set to zero.", "The direction of the lowest principal value lies 30° from the normal to a and c.", "The value along c is rough, since in the relaxation-time approximation it changes by 29% between a coarser mesh of phonons and this one.", "The conductivity would be 9% higher without four-phonon scattering, and unchanged in the relaxation-time approximation.", "Our own correction for the longest sound waves, which phono3py's mesh samples poorly, gives 11% of the conductivity.", "The grains' walls are taken to scatter every phonon. The conductivity in grains includes 0.44 W/(m K) of tunnelling, which was calculated again with the walls' scattering added to the modes' widths. The values by axis within one grain include tunnelling.", "Tunnelling isn't calculated again for the mean values without four-phonon scattering and with one isotope of each element, but is held at 0.44 W/(m K).", "By the fitted force constants, the lowest optical mode at Γ is 56 cm⁻¹, with 67% of its kinetic energy on O (12% on O6 and 11% on O7) and 30% on P (17% on P1 and 14% on P2); and the lowest mode of the waves that double the cell, at q = (0, 0, 1/2), is 29 cm⁻¹, with 46% of its kinetic energy on O, 22% on P (11% on P1 and 11% on P2), 18% on K and 13% on Co. Under 40 cm⁻¹ the fit can be off by tens of cm⁻¹, and can hide a weak instability. A mode can be low because its atoms are heavy, so these shares needn't show which atom is held most loosely.", "At 300 K its phonons are strongly damped. Heat then also shifts their frequencies, which is left out, and can change the value by a third or more.", "A separate calculation of its harmonic spectrum, by frozen waves, found no imaginary mode at its own wavevectors.", "The remaining notes are on the crystal's structure and ground state.", "The magnetic order is undecided, since the lowest states are too close to rank with confidence."]}, "run_times": {"this_property": ["Drawing of randomly displaced supercells: 5 s on 4 vCPUs (AMD EPYC).", "r²SCAN+U single point, 146 runs (spin-polarised): from 18 s (93 atoms, 4 k-points) to 6.9 min (124 atoms, 4 k-points) on 16 vCPUs, summing to 2.8 h.", "PBEsol+U single point, 3 runs (31 atoms, spin-polarised): from 13 s (36 k-points) to 24 s (120 k-points) on 16 vCPUs (Intel Xeon), summing to 52 s.", "PBEsol+U search for the lowest filling of the orbitals (31 atoms, 8 k-points, spin-polarised, light settings): 69 s on 4 vCPUs (Intel Xeon).", "PBEsol+U relaxation (31 atoms, 36 k-points, spin-polarised, 10 steps): 50 s on 16 vCPUs (Intel Xeon).", "PBEsol+U single point with band energies, 2 runs (31 atoms, 120 k-points, spin-polarised): 30 s (bands at 57 k-points) and 50 s (bands at 126 k-points) on 16 vCPUs (Intel Xeon).", "PBEsol+U DFPT permittivity and Born charges with their ground state (31 atoms, 36 k-points, further k-points of its own for the field's response, spin-polarised): 2.6 min on 16 vCPUs (Intel Xeon).", "phono3py and our own script, phonon Boltzmann transport with three-phonon scattering and randomly sampled four-phonon processes, after a fit of force constants to given forces (31 atoms, 175 three-phonon q-points): 39 min on 60 vCPUs (AMD EPYC).", "Together these used 85 vCPU-hours."]}}